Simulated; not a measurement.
{"formula": "CeRh2Si", "space_group": "Cmcm", "property": "a calculation that gave no result", "of": {"calculation": "magnetocrystalline anisotropy", "settings": {"functional": "r2SCAN", "self-consistent": false}}, "method": {"name": "magnetocrystalline anisotropy, for the crystal as relaxed in r²SCAN", "program": "dft"}, "notes": ["The remaining notes are on the crystal's structure and ground state.", "r²SCAN leaves the 4f electron of trivalent Ce at the Fermi level, which can make an insulator a metal. A partly filled 4f shell has several states in r²SCAN, and a calculation can end in one that is up to 0.1 eV per atom above the lowest.", "r²SCAN can give a metal moments that are too large, or that the real one lacks, and can choose the wrong order."], "structure": {"cell": {"a": 4.009, "b": 18.05, "c": 4.033}, "sites": [["Ce", "4c", 0, 0.0983, 0.25], ["Rh", "4c", 0, 0.4509, 0.25], ["Rh", "4c", 0, 0.7502, 0.25], ["Si", "4c", 0, 0.3202, 0.25]], "relaxed_in": "r²SCAN", "starting_structure": "a measured one from the Crystallography Open Database"}, "ground_state": {"method": "r²SCAN", "program": "dft", "energy_above_hull_meV_per_atom": 0, "magnetic_order": "ferromagnetic"}, "notes_on_the_results": {"notes": ["The anisotropy is not settled, since the spins' response to spin–orbit coupling could not be solved."]}, "run_times": {"this_calculation": ["r²SCAN single point with force-theorem magnetic anisotropy, stopped by an error (8 atoms, 240 k-points, spin-polarised): 66 s on 16 vCPUs (AMD EPYC)."]}}